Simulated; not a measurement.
{"formula": "Ag2ScInO4", "space_group": "P-3m1", "property": "point defect", "of": {"defect": "N on O's site", "site": ["O", "2d", "1/3", "2/3", 0.4126]}, "method": {"name": "r²SCAN supercell at one k-point, searched from several starting structures in PBEsol, corrected for its size, and set against HSE06's band edges", "program": "VASP 6.6.1, with our DFT code for the band edges and the permittivity, and pydefect 0.10.1 for the correction", "known_error": "Twenty-four acceptors' levels were 0.26 eV from measured ones on average, and mostly too deep, and localised holes were up to 0.8 eV too deep; formation energies were 0.5 eV off for Schottky and Frenkel pairs, nearly all in halides, and a like calculation of neutral oxygen vacancies was 0.8 eV off."}, "notes": ["Charges from +1 to −1 were calculated, in a supercell of 72 atoms whose images lie 9.7 Å apart. There, at one mean-value k-point, away from Γ, VASP relaxed nine defect structures with PBEsol, and then, with r²SCAN, the best at each charge that the defect held. A relaxation stops, often at its first step in the second functional, once it is predicted to gain under 4 meV more in the first or 8 meV in the second, and that gain is counted. One that runs out of steps may have up to 50 meV left. The size correction (after Kumagai and Oba) uses a static permittivity of 7.9 to 11.8 by axis. Of two sites it is on the one that is lowest at a charge of −1, by 0.63 eV in PBEsol. Its other charges were started only there, and on another site its levels may differ.", "Only the nearest neighbours are listed, so longer bonds may be left out.", "The remaining notes are on the crystal's structure and ground state.", "r²SCAN puts Cu's and Ag's filled d levels too high, so such a compound's gap is typically 0.8 to 1.5 eV too narrow, and can close."], "caution": "Some of these results are doubtful; see the notes after them.", "values": {"host_band_gap_eV": 2.18, "stable_charges": [0, -1], "further_charges_may_be_stable": true, "transition_levels": [{"charges": "0/-1", "above_valence_band_eV": 0.8, "below_conduction_band_eV": 1.38, "kind": "hole localised at the defect"}], "formation_energy_with_fermi_level_at_valence_band_top_eV": {"0": 5.12, "-1": 5.92}, "formation_energy_with_fermi_level_in_mid_gap_eV": 4.83, "growth_for_these_energies": {"chemical_potentials_from_elements_at_0_K_eV": {"N": -1.03, "O": -0.69}, "in_equilibrium_with": ["elemental Ag", "N₂ gas at 1000 K and 1 bar", "solid AgInO₂ from the Materials Project", "solid In₂O₃ from the Materials Project"]}, "unpaired_electrons": {"0": 1, "-1": 0}}, "structure": {"cell": {"a": 3.243, "c": 12.524}, "sites": [["Ag", "2d", "1/3", "2/3", 0.246], ["Sc", "1a", 0, 0, 0], ["In", "1b", 0, 0, 0.5], ["O", "2d", "1/3", "2/3", 0.0805], ["O", "2d", "1/3", "2/3", 0.4126]], "relaxed_in": "r²SCAN", "starting_structure": "a calculated one from the Open Quantum Materials Database"}, "ground_state": {"method": "r²SCAN", "program": "our DFT code", "energy_above_hull_meV_per_atom": 3, "magnetic_order": "none"}, "notes_on_the_results": {"notes": ["Aligned by the mean electrostatic potential, HSE06's valence-band top lies 0.64 eV below r²SCAN's, and its conduction-band bottom 0.29 eV above r²SCAN's, whose gap is 1.26 eV with the supercell's settings. Unless it is said below, a deep level stays put while those edges move, so its depth changes by that edge's shift.", "At the level (0/−1) the hole is localised on a single N (one with 1 Ag and 3 In neighbours). Its energy is taken from the orbital that it empties, in the distorted cell with that orbital filled, since r²SCAN would spread it out, and moves with the valence-band top from r²SCAN to HSE06. In our tests holes that spread this far over their neighbours came out 0.2 to 0.3 eV too deep in a cell of the usual size. It isn't known whether the defect can turn positive, since no starting structure put a second hole into the first one's distortion.", "At a charge of −1, it has 1 Ag at 2.02 Å and 3 In at 2.14 Å, where O had 1 Ag at 2.09 Å and 3 In at 2.17 Å. At a charge of 0 the defect has the localised hole. 39% of its orbital is on one N, with 15% on one Ag and 7% on one In nearby. The N's bond to Ag, of 2.02 Å, shortens by 0.02 Å, and its 3 bonds to In, of 2.14 Å, lengthen by between 0.04 and 0.12 Å.", "By these energies the crystal can't form from O₂ at 1000 K and 1 bar (−1.10 eV for O), so, of the growths that its competing phases allow, the one that needs the least of that gas is taken, whether or not it is the best. These energies put the crystal 3 meV per atom above its competing phases of other formulas, which is within the functional's error, so it is taken as level with them, which narrows the chemical potentials' range or fixes them.", "The following capture's numbers are only for information, and aren't settled, since the carrier is loosely trapped, and in GaN such a one's emission came out 0.8 eV too low. At a charge of 0 the defect can capture an electron from the conduction-band bottom, which frees 1.38 eV. The atoms then move, by 1.8 amu^½ Å in mass-weighted distance, and give 0.41 eV to phonons, so the emission peaks at 0.97 eV. Of that relaxation, 0.16 eV is the correction for the cell's size, mostly for the ions' polarisation beyond it. The motion and its forces are only those within the cell. By the forces that set off that motion, the phonons' mean energy is 54 meV, and so the Huang–Rhys factor is 7.6. That makes the band 0.35 eV wide at half its height in the cold, and 0.40 eV at 300 K. The two states' parabolas cross 0.57 eV up, which is the classical barrier to capture without light. Any error in HSE06's gap passes into these energies."]}, "run_times": {"this_property": ["Our DFT code, r²SCAN single point (8 atoms, 98 k-points): 7 s on 4 vCPUs (Intel Xeon).", "Our DFT code, HSE06 single point with band energies (8 atoms, 225 k-points, bands at 2 k-points): 63 s on 16 vCPUs (AMD EPYC).", "Our DFT code, r²SCAN single point with band energies (8 atoms, 225 k-points, bands at 4 k-points): 7 s on 4 vCPUs (Intel Xeon).", "Our DFT code, r²SCAN DFPT Γ-point phonons, permittivity and Born charges with their ground state (8 atoms, 225 k-points, further k-points of its own for the field's response): 25 s on 16 vCPUs (AMD EPYC).", "pydefect, finite-size charge corrections, 12 runs: 2 to 4 s each on 4 vCPUs, summing to 30 s.", "Its runs, timed or not, include those on the perfect crystal, and any on an element, but not those behind its hull of competing phases."]}}